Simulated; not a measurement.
{"formula": "SrZrGeO5", "space_group": "C2/c", "property": "electronic permittivity and Born charges", "method": {"name": "HSE06 perturbation theory, with the ions held, on the structure from r²SCAN", "program": "dft", "known_error": "In our tests of HSE06 on 19 crystals without moments, the electronic permittivity was typically 2% from the measured one, and at worst 35% too low."}, "notes": ["The indices and the reflectance, at normal incidence, hold well below the gap and above the vibrations, and the polarisability is by Clausius and Mossotti's relation. A single permittivity is a mean over directions, and the single index and the reflectance follow from the mean electronic permittivity. The principal indices are listed lowest first, and the birefringence is their spread.", "Tensors have x along a and y in the plane of a and b, and a Born tensor is that of the atom at its site's listed position, with a row for each direction of the field. An element's sites are numbered in the structure's order.", "The structure's stability wasn't tested in HSE06.", "The remaining notes are on the crystal's structure and ground state.", "The gap in r²SCAN is typically 20 to 30% too narrow, by our tests."], "structure": {"cell": {"a": 6.985, "b": 9.364, "c": 7.526, "beta": 113.27}, "sites": [["Sr", "4e", 0, 0.3311, 0.25], ["Zr", "4a", 0, 0, 0], ["Ge", "4e", 0, 0.6822, 0.25], ["O", "4e", 0, 0.0754, 0.25], ["O", "8f", 0.1017, 0.2104, 0.6155], ["O", "8f", 0.184, 0.4344, 0.9128]], "relaxed_in": "r²SCAN", "starting_structure": "a calculated one from the Alexandria database"}, "values": {"electronic_permittivity": 3.42, "refractive_index": 1.85, "principal_refractive_indices": [1.811, 1.852, 1.886], "birefringence": 0.074, "reflectance_below_the_gap": 0.089, "electronic_polarisability_Å3_per_formula_unit": 12.1, "electronic_permittivity_tensor": [[3.29, 0, -0.05], [0, 3.43, 0], [-0.05, 0, 3.54]], "born_charges_e": [{"site": "Sr", "mean": 2.5, "tensor": [[2.48, 0, 0.13], [0, 2.78, 0], [0.1, 0, 2.24]]}, {"site": "Zr", "mean": 5.52, "tensor": [[5.13, 0.19, -0.75], [0.39, 4.99, 0.2], [-0.06, 0.66, 6.44]]}, {"site": "Ge", "mean": 3.45, "tensor": [[3.27, 0, 0.48], [0, 3.77, 0], [-0.15, 0, 3.32]]}, {"site": "O1", "mean": -2.8, "tensor": [[-1.82, 0, 1.38], [0, -2.11, 0], [1.3, 0, -4.48]]}, {"site": "O2", "mean": -2.14, "tensor": [[-1.84, 0.31, 0.17], [0.18, -2.65, -0.67], [0.15, -0.69, -1.93]]}, {"site": "O3", "mean": -2.2, "tensor": [[-2.69, -0.63, -0.79], [-0.7, -2.07, -0.33], [-0.75, -0.38, -1.83]]}]}, "ground_state": {"method": "r²SCAN", "program": "dft", "energy_above_hull_meV_per_atom": 0, "magnetic_order": "none"}, "run_times": {"this_property": ["HSE06 single point (16 atoms, 16 k-points): 10 s on 16 vCPUs (AMD EPYC).", "HSE06 DFPT permittivity and Born charges with their ground state (16 atoms, 16 k-points, further k-points of its own for the field's response): 42 s on 16 vCPUs (AMD EPYC).", "Together these used 14 vCPU-minutes."]}}